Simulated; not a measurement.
{"material": "amorphous Nd₀.₆Ta₀.₄O₁.₁₆N₀.₅ on GaN", "family": "amorphous insulators on GaN and silicon carbide", "design": {"channel": "GaN", "host": "Nd", "guest": "Ta", "share": 0.4, "nitrogen": 0.3}, "what": "one periodic stack of amorphous Nd₀.₆Ta₀.₄O₁.₁₆N₀.₅ and GaN(0001), with two interfaces", "formula": "Ga120Nd24Ta16H18N142O52", "method": "Quenched from the melt with the learned potential PET-MAD, and partly relaxed in r²SCAN (our DFT code) with the channel's inner planes held. The barriers use this stack's line-up, HSE06 edges for the channel, and dielectric-dependent PBE0 edges for the vibrating glass. The channel is two mirrored halves, whose backs are capped with hydrogen and face each other across a gap.", "check_against_measurements": {"summary": "Barriers for holes were compared with 18 photoemission values from three groups, mostly of simple oxides on GaN. A change of insulator within one group's values was 0.63 eV off, against 1.03 eV for predicting no change, but among the metal oxides alone it was hardly better than predicting no change. Barriers for electrons failed the same check (1.6 eV off, no better than no change), and oxynitrides, the interface's own dipole and the other properties are unchecked.", "properties": {"barrier for holes": {"bar": "missed, with an error in a change of 0.63 eV, where 0.5 was allowed and predicting no change gives 1.03", "least_change_taken_as_resolved": "0.65 eV"}}, "failed": {"barrier for electrons": "an error in a change of 1.63 eV, against a bar of 0.50 and 1.60 for predicting no change"}}, "known_limit": "Against 12 measured cases on GaN and SiC, ten of this method's conduction edges were within about 0.8 eV, as often high as low. MgO's was about 3 eV too low, and that of an oxide of Al and Ti 1.5 eV too high. So a change in the barrier for electrons between insulators was no better than predicting none. Where our DFT code holds a lanthanide's 4f shell in the core, it uses pslibrary's PAW files with an added f projector. That projector was set by agreement with VASP, so a repeat in VASP isn't wholly independent.", "caveats": ["The learned potential treated Nd as La. DFT has Nd with its 4f shell in the core, so the edges leave out any 4f levels.", "By our own rule, a cell is partly crystallised if its cations' strongest Bragg peak is over half a perfect crystal's. Glassy ones have 0.15 to 0.4 of it, and some lie between.", "The hybrid's gaps of these glasses can miss those of real films by about 2 eV either way. Silica's is 9.9 eV against a measured 8.9 (Afanas'ev and Stesmans, 2000), and MgO's barriers on GaN are 2.3 eV for holes and 0.1 for electrons, against a measured 1.2 and 2.8 (Supardan and colleagues, 2019)."], "quench_ps": 13.8, "partly_crystallised": false, "strongest_bragg_peak_of_the_cations": 0.291, "barriers_ev": {"electrons": 0.716, "holes": 0.313}, "r2scan_gap_at_one_k_point_ev": 1.394, "largest_force_left_ev_angstrom": 0.144, "structure_from_learned_potential": {"lattice_angstrom": [[9.567, 5.524, 0.0], [-9.567, 5.524, 0.0], [0.0, 0.0, 48.109]], "sites_fractional": [["Ga", 0.0065, 0.5006, 0.581], ["Ga", 0.1679, 0.8291, 0.5854], ["Ga", 0.0007, 0.9982, 0.586], ["Ga", 0.1657, 0.3327, 0.5841], ["Ga", 0.3418, 0.6696, 0.5868], ["Ga", 0.3358, 0.178, 0.5831], ["Ga", 0.5045, 0.5024, 0.5739], ["Ga", 0.6734, 0.8385, 0.581], ["Ga", 0.4996, 0.9971, 0.5828], ["Ga", 0.6655, 0.3277, 0.5832], ["Ga", 0.8332, 0.6645, 0.583], ["Ga", 0.832, 0.1677, 0.5843], ["N", 0.1755, 0.668, 0.5705], ["N", 0.3324, 0.0036, 0.5718], ["N", 0.1642, 0.166, 0.5705], ["N", 0.3345, 0.5003, 0.5706], ["N", 0.5012, 0.8318, 0.5694], ["N", 0.5054, 0.3354, 0.5684], ["N", 0.6712, 0.6693, 0.5682], ["N", 0.8406, 0.0055, 0.5698], ["N", 0.6649, 0.1638, 0.5691], ["N", 0.8344, 0.497, 0.5698], ["N", 0.0019, 0.8322, 0.5713], ["N", 0.0012, 0.3321, 0.5697], ["Ga", 0.1686, 0.6678, 0.5297], ["Ga", 0.3329, 0.0001, 0.5301], ["Ga", 0.1653, 0.1659, 0.5298], ["Ga", 0.3305, 0.5004, 0.5287], ["Ga", 0.4994, 0.8329, 0.5292], ["Ga", 0.5007, 0.331, 0.5277], ["Ga", 0.6696, 0.6692, 0.5275], ["Ga", 0.8357, 0.002, 0.5294], ["Ga", 0.6668, 0.1659, 0.529], ["Ga", 0.8332, 0.4993, 0.5292], ["Ga", 0.0011, 0.8342, 0.5301], ["Ga", 0.9995, 0.3323, 0.5292], ["N", 0.0, 0.5, 0.5159], ["N", 0.1667, 0.8333, 0.5159], ["N", 0.0, 0.0, 0.5159], ["N", 0.1667, 0.3333, 0.5159], ["N", 0.3333, 0.6667, 0.5159], ["N", 0.3333, 0.1667, 0.5159], ["N", 0.5, 0.5, 0.5159], ["N", 0.6667, 0.8333, 0.5159], ["N", 0.5, 0.0, 0.5159], ["N", 0.6667, 0.3333, 0.5159], ["N", 0.8333, 0.6667, 0.5159], ["N", 0.8333, 0.1667, 0.5159], ["Ga", 0.0, 0.5, 0.4752], ["Ga", 0.1667, 0.8333, 0.4752], ["Ga", 0.0, 0.0, 0.4752], ["Ga", 0.1667, 0.3333, 0.4752], ["Ga", 0.3333, 0.6667, 0.4752], ["Ga", 0.3333, 0.1667, 0.4752], ["Ga", 0.5, 0.5, 0.4752], ["Ga", 0.6667, 0.8333, 0.4752], ["Ga", 0.5, 0.0, 0.4752], ["Ga", 0.6667, 0.3333, 0.4752], ["Ga", 0.8333, 0.6667, 0.4752], ["Ga", 0.8333, 0.1667, 0.4752], ["N", 0.1667, 0.6667, 0.4619], ["N", 0.3333, 1.0, 0.4619], ["N", 0.1667, 0.1667, 0.4619], ["N", 0.3333, 0.5, 0.4619], ["N", 0.5, 0.8333, 0.4619], ["N", 0.5, 0.3333, 0.4619], ["N", 0.6667, 0.6667, 0.4619], ["N", 0.8333, 1.0, 0.4619], ["N", 0.6667, 0.1667, 0.4619], ["N", 0.8333, 0.5, 0.4619], ["N", 0.0, 0.8333, 0.4619], ["N", 1.0, 0.3333, 0.4619], ["Ga", 0.1667, 0.6667, 0.4213], ["Ga", 0.3333, 1.0, 0.4213], ["Ga", 0.1667, 0.1667, 0.4213], ["Ga", 0.3333, 0.5, 0.4213], ["Ga", 0.5, 0.8333, 0.4213], ["Ga", 0.5, 0.3333, 0.4213], ["Ga", 0.6667, 0.6667, 0.4213], ["Ga", 0.8333, 1.0, 0.4213], ["Ga", 0.6667, 0.1667, 0.4213], ["Ga", 0.8333, 0.5, 0.4213], ["Ga", 0.0, 0.8333, 0.4213], ["Ga", 1.0, 0.3333, 0.4213], ["N", 0.0, 0.5, 0.408], ["N", 0.1667, 0.8333, 0.408], ["N", 0.0, 0.0, 0.408], ["N", 0.1667, 0.3333, 0.408], ["N", 0.3333, 0.6667, 0.408], ["N", 0.3333, 0.1667, 0.408], ["N", 0.5, 0.5, 0.408], ["N", 0.6667, 0.8333, 0.408], ["N", 0.5, 0.0, 0.408], ["N", 0.6667, 0.3333, 0.408], ["N", 0.8333, 0.6667, 0.408], ["N", 0.8333, 0.1667, 0.408], ["Ga", 0.0, 0.5, 0.3673], ["Ga", 0.1667, 0.8333, 0.3673], ["Ga", 0.0, 0.0, 0.3673], ["Ga", 0.1667, 0.3333, 0.3673], ["Ga", 0.3333, 0.6667, 0.3673], ["Ga", 0.3333, 0.1667, 0.3673], ["Ga", 0.5, 0.5, 0.3673], ["Ga", 0.6667, 0.8333, 0.3673], ["Ga", 0.5, 0.0, 0.3673], ["Ga", 0.6667, 0.3333, 0.3673], ["Ga", 0.8333, 0.6667, 0.3673], ["Ga", 0.8333, 0.1667, 0.3673], ["N", 0.1667, 0.6667, 0.354], ["N", 0.3333, 1.0, 0.354], ["N", 0.1667, 0.1667, 0.354], ["N", 0.3333, 0.5, 0.354], ["N", 0.5, 0.8333, 0.354], ["N", 0.5, 0.3333, 0.354], ["N", 0.6667, 0.6667, 0.354], ["N", 0.8333, 1.0, 0.354], ["N", 0.6667, 0.1667, 0.354], ["N", 0.8333, 0.5, 0.354], ["N", 0.0, 0.8333, 0.354], ["N", 1.0, 0.3333, 0.354], ["H", 0.3333, 1.0, 0.3328], ["H", 0.1667, 0.1667, 0.3328], ["H", 0.3333, 0.5, 0.3328], ["H", 0.5, 0.8333, 0.3328], ["H", 0.6667, 0.6667, 0.3328], ["H", 0.6667, 0.1667, 0.3328], ["H", 0.8333, 0.5, 0.3328], ["H", 0.0, 0.8333, 0.3328], ["H", 1.0, 0.3333, 0.3328], ["Ga", 0.003, 0.5008, 0.0011], ["Ga", 0.175, 0.842, 0.9979], ["Ga", 0.9901, 0.9963, 0.0004], ["Ga", 0.158, 0.3237, 0.9973], ["Ga", 0.3351, 0.6678, 0.9994], ["Ga", 0.3403, 0.1721, 0.0034], ["Ga", 0.4991, 0.5012, 0.9991], ["Ga", 0.6638, 0.8318, 0.999], ["Ga", 0.5212, 0.011, 0.0004], ["Ga", 0.6711, 0.3406, 0.0035], ["Ga", 0.8353, 0.6691, 0.9976], ["Ga", 0.8084, 0.155, 0.0013], ["N", 0.1699, 0.6721, 0.0126], ["N", 0.3439, 0.0035, 0.0124], ["N", 0.1633, 0.1619, 0.0124], ["N", 0.327, 0.494, 0.0123], ["N", 0.4999, 0.833, 0.0134], ["N", 0.5037, 0.3409, 0.015], ["N", 0.6677, 0.6663, 0.0128], ["N", 0.8271, 0.998, 0.0138], ["N", 0.6657, 0.1776, 0.0177], ["N", 0.8399, 0.5078, 0.0133], ["N", 0.004, 0.8362, 0.0121], ["N", 0.9905, 0.3244, 0.0121], ["Ga", 0.168, 0.6682, 0.0535], ["Ga", 0.3349, 0.9994, 0.0536], ["Ga", 0.1655, 0.1664, 0.0538], ["Ga", 0.3326, 0.4989, 0.0532], ["Ga", 0.5001, 0.8329, 0.0538], ["Ga", 0.501, 0.3353, 0.055], ["Ga", 0.667, 0.6664, 0.0533], ["Ga", 0.8322, 0.9993, 0.0543], ["Ga", 0.6665, 0.1676, 0.0564], ["Ga", 0.8349, 0.5021, 0.0541], ["Ga", 0.0007, 0.8332, 0.0532], ["Ga", 0.9988, 0.3318, 0.0534], ["N", 0.0, 0.5, 0.0673], ["N", 0.1667, 0.8333, 0.0673], ["N", 0.0, 0.0, 0.0673], ["N", 0.1667, 0.3333, 0.0673], ["N", 0.3333, 0.6667, 0.0673], ["N", 0.3333, 0.1667, 0.0673], ["N", 0.5, 0.5, 0.0673], ["N", 0.6667, 0.8333, 0.0673], ["N", 0.5, 0.0, 0.0673], ["N", 0.6667, 0.3333, 0.0673], ["N", 0.8333, 0.6667, 0.0673], ["N", 0.8333, 0.1667, 0.0673], ["Ga", 0.0, 0.5, 0.108], ["Ga", 0.1667, 0.8333, 0.108], ["Ga", 0.0, 0.0, 0.108], ["Ga", 0.1667, 0.3333, 0.108], ["Ga", 0.3333, 0.6667, 0.108], ["Ga", 0.3333, 0.1667, 0.108], ["Ga", 0.5, 0.5, 0.108], ["Ga", 0.6667, 0.8333, 0.108], ["Ga", 0.5, 0.0, 0.108], ["Ga", 0.6667, 0.3333, 0.108], ["Ga", 0.8333, 0.6667, 0.108], ["Ga", 0.8333, 0.1667, 0.108], ["N", 0.1667, 0.6667, 0.1213], ["N", 0.3333, 1.0, 0.1213], ["N", 0.1667, 0.1667, 0.1213], ["N", 0.3333, 0.5, 0.1213], ["N", 0.5, 0.8333, 0.1213], ["N", 0.5, 0.3333, 0.1213], ["N", 0.6667, 0.6667, 0.1213], ["N", 0.8333, 1.0, 0.1213], ["N", 0.6667, 0.1667, 0.1213], ["N", 0.8333, 0.5, 0.1213], ["N", 0.0, 0.8333, 0.1213], ["N", 1.0, 0.3333, 0.1213], ["Ga", 0.1667, 0.6667, 0.162], ["Ga", 0.3333, 1.0, 0.162], ["Ga", 0.1667, 0.1667, 0.162], ["Ga", 0.3333, 0.5, 0.162], ["Ga", 0.5, 0.8333, 0.162], ["Ga", 0.5, 0.3333, 0.162], ["Ga", 0.6667, 0.6667, 0.162], ["Ga", 0.8333, 1.0, 0.162], ["Ga", 0.6667, 0.1667, 0.162], ["Ga", 0.8333, 0.5, 0.162], ["Ga", 0.0, 0.8333, 0.162], ["Ga", 1.0, 0.3333, 0.162], ["N", 0.0, 0.5, 0.1753], ["N", 0.1667, 0.8333, 0.1753], ["N", 0.0, 0.0, 0.1753], ["N", 0.1667, 0.3333, 0.1753], ["N", 0.3333, 0.6667, 0.1753], ["N", 0.3333, 0.1667, 0.1753], ["N", 0.5, 0.5, 0.1753], ["N", 0.6667, 0.8333, 0.1753], ["N", 0.5, 0.0, 0.1753], ["N", 0.6667, 0.3333, 0.1753], ["N", 0.8333, 0.6667, 0.1753], ["N", 0.8333, 0.1667, 0.1753], ["Ga", 0.0, 0.5, 0.2159], ["Ga", 0.1667, 0.8333, 0.2159], ["Ga", 0.0, 0.0, 0.2159], ["Ga", 0.1667, 0.3333, 0.2159], ["Ga", 0.3333, 0.6667, 0.2159], ["Ga", 0.3333, 0.1667, 0.2159], ["Ga", 0.5, 0.5, 0.2159], ["Ga", 0.6667, 0.8333, 0.2159], ["Ga", 0.5, 0.0, 0.2159], ["Ga", 0.6667, 0.3333, 0.2159], ["Ga", 0.8333, 0.6667, 0.2159], ["Ga", 0.8333, 0.1667, 0.2159], ["N", 0.1667, 0.6667, 0.2292], ["N", 0.3333, 1.0, 0.2292], ["N", 0.1667, 0.1667, 0.2292], ["N", 0.3333, 0.5, 0.2292], ["N", 0.5, 0.8333, 0.2292], ["N", 0.5, 0.3333, 0.2292], ["N", 0.6667, 0.6667, 0.2292], ["N", 0.8333, 1.0, 0.2292], ["N", 0.6667, 0.1667, 0.2292], ["N", 0.8333, 0.5, 0.2292], ["N", 0.0, 0.8333, 0.2292], ["N", 1.0, 0.3333, 0.2292], ["H", 0.3333, 1.0, 0.2504], ["H", 0.1667, 0.1667, 0.2504], ["H", 0.3333, 0.5, 0.2504], ["H", 0.5, 0.8333, 0.2504], ["H", 0.6667, 0.6667, 0.2504], ["H", 0.6667, 0.1667, 0.2504], ["H", 0.8333, 0.5, 0.2504], ["H", 0.0, 0.8333, 0.2504], ["H", 1.0, 0.3333, 0.2504], ["Nd", 0.1464, 0.3295, 0.7168], ["O", 0.3516, 0.2338, 0.6199], ["O", 0.4153, 0.208, 0.8625], ["O", 0.1792, 0.8168, 0.6238], ["O", 0.9843, 0.8619, 0.9117], ["Nd", 0.2916, 0.9635, 0.8601], ["Nd", 0.3448, 0.3635, 0.8775], ["O", 0.6678, 0.6897, 0.9124], ["O", 0.3564, 0.765, 0.8573], ["O", 0.3132, 0.027, 0.7283], ["N", 0.1268, 0.3, 0.9571], ["O", 0.478, 0.3143, 0.7724], ["Ta", 0.9711, 0.0209, 0.8721], ["O", 0.5195, 0.0393, 0.8826], ["O", 0.0469, 0.5176, 0.7256], ["Ta", 0.825, 0.819, 0.9371], ["Ta", 0.1579, 0.0014, 0.7071], ["O", 0.9841, 0.6177, 0.8593], ["O", 0.4901, 0.9504, 0.7599], ["O", 0.7847, 0.6072, 0.8163], ["O", 0.5977, 0.4111, 0.906], ["O", 0.2936, 0.3331, 0.8116], ["Ta", 0.5133, 0.656, 0.9388], ["Ta", 0.8842, 0.4125, 0.7048], ["N", 0.7724, 0.2599, 0.905], ["Nd", 0.2998, 0.0417, 0.6453], ["O", 0.5249, 0.1489, 0.674], ["O", 0.7159, 0.2606, 0.7191], ["O", 0.1311, 0.1585, 0.8958], ["N", 0.5049, 0.9881, 0.6228], ["O", 0.6595, 0.0012, 0.6674], ["Nd", 0.4408, 0.9531, 0.9352], ["Ta", 0.3652, 0.3965, 0.7736], ["Nd", 0.8381, 0.8002, 0.6525], ["O", 0.9498, 0.2979, 0.6887], ["Nd", 0.0003, 0.6183, 0.812], ["O", 0.0374, 0.5106, 0.9628], ["Ta", 0.6119, 0.2451, 0.8877], ["N", 0.9359, 0.1457, 0.8523], ["N", 0.8101, 0.6352, 0.6221], ["Nd", 0.2438, 0.7742, 0.7443], ["N", 0.3716, 0.6736, 0.6267], ["Nd", 0.6323, 0.9176, 0.8678], ["N", 0.1081, 0.525, 0.9096], ["N", 0.2129, 0.1529, 0.6827], ["Nd", 0.0399, 0.222, 0.807], ["N", 0.9477, 0.8451, 0.7131], ["O", 0.04, 0.4304, 0.8178], ["Nd", 0.949, 0.3828, 0.868], ["Nd", 0.3928, 0.4457, 0.6463], ["Nd", 0.573, 0.0176, 0.7116], ["N", 0.6628, 0.3175, 0.6236], ["Nd", 0.5392, 0.3164, 0.822], ["O", 0.441, 0.1627, 0.9205], ["Nd", 0.4999, 0.6337, 0.7106], ["O", 0.4737, 0.5835, 0.7827], ["O", 0.7661, 0.5078, 0.7232], ["N", 0.657, 0.8034, 0.9599], ["O", 0.3933, 0.7709, 0.7116], ["N", 0.5605, 0.8466, 0.8174], ["Nd", 0.3306, 0.5977, 0.8217], ["O", 0.2347, 0.4975, 0.8642], ["Nd", 0.7569, 0.6077, 0.8674], ["Ta", 0.2899, 0.6559, 0.8908], ["Nd", 0.1774, 0.6569, 0.6553], ["O", 0.077, 0.0933, 0.7348], ["Ta", 0.552, 0.8288, 0.6408], ["O", 0.6766, 0.3524, 0.9642], ["Ta", 0.4574, 0.9178, 0.7983], ["O", 0.8871, 0.0043, 0.7809], ["O", 0.0031, 0.994, 0.6256], ["N", 0.7558, 0.7508, 0.7537], ["Ta", 0.883, 0.9556, 0.7428], ["O", 0.3815, 0.4121, 0.7324], ["N", 0.5044, 0.4924, 0.9581], ["O", 0.0041, 0.5096, 0.6203], ["O", 0.5979, 0.7324, 0.669], ["O", 0.9527, 0.9922, 0.9609], ["N", 0.8557, 0.6955, 0.9584], ["O", 0.4482, 0.0582, 0.8195], ["O", 0.7996, 0.8431, 0.856], ["Ta", 0.8706, 0.687, 0.7379], ["N", 0.8197, 0.1761, 0.6234], ["Ta", 0.18, 0.4845, 0.9437], ["O", 0.3677, 0.2053, 0.9655], ["Nd", 0.7211, 0.7701, 0.8038], ["O", 0.3388, 0.5163, 0.9138], ["N", 0.8919, 0.5214, 0.6725], ["Nd", 0.0348, 0.6847, 0.9301], ["O", 0.5295, 0.4625, 0.684], ["O", 0.829, 0.9893, 0.9055], ["N", 0.344, 0.6537, 0.9594], ["O", 0.2812, 0.4944, 0.6822], ["O", 0.7723, 0.9998, 0.7228], ["Nd", 0.8483, 0.1558, 0.9376], ["Nd", 0.1677, 0.0881, 0.938], ["O", 0.2023, 0.8745, 0.9589], ["Ta", 0.5328, 0.3424, 0.9439], ["N", 0.2737, 0.7585, 0.7958], ["Nd", 0.5134, 0.3023, 0.7133], ["O", 0.1689, 0.3491, 0.6225], ["O", 0.0933, 0.9867, 0.8498], ["N", 0.6519, 0.0645, 0.9676], ["O", 0.526, 0.5168, 0.849], ["N", 0.7109, 0.3505, 0.8554], ["N", 0.6926, 0.837, 0.6195], ["O", 0.1729, 0.353, 0.766], ["Nd", 0.9991, 0.1884, 0.6483], ["O", 0.0093, 0.7089, 0.7632], ["Ta", 0.6482, 0.1416, 0.6421], ["Ta", 0.8314, 0.4845, 0.6347], ["O", 0.4783, 0.7791, 0.9079], ["O", 0.176, 0.8726, 0.6821], ["O", 0.2494, 0.8064, 0.9029]]}, "structure_after_r2scan": {"lattice_angstrom": [[9.567, 5.524, 0.0], [-9.567, 5.524, 0.0], [0.0, 0.0, 48.109]], "sites_fractional": [["Ga", 0.0059, 0.502, 0.5816], ["Ga", 0.169, 0.8317, 0.5859], ["Ga", 0.9992, 0.9986, 0.5864], ["Ga", 0.1647, 0.3327, 0.584], ["Ga", 0.3387, 0.6698, 0.5871], ["Ga", 0.3347, 0.1787, 0.584], ["Ga", 0.5044, 0.5026, 0.5746], ["Ga", 0.6716, 0.8387, 0.5815], ["Ga", 0.498, 0.9982, 0.583], ["Ga", 0.6653, 0.3282, 0.5843], ["Ga", 0.8336, 0.6651, 0.5846], ["Ga", 0.8298, 0.1668, 0.5858], ["N", 0.1739, 0.6692, 0.5706], ["N", 0.332, 0.0054, 0.5715], ["N", 0.1634, 0.166, 0.5705], ["N", 0.3343, 0.5011, 0.5707], ["N", 0.4998, 0.8323, 0.5695], ["N", 0.5049, 0.3355, 0.5689], ["N", 0.6717, 0.6698, 0.5689], ["N", 0.8394, 0.0059, 0.5701], ["N", 0.665, 0.1648, 0.5695], ["N", 0.8337, 0.4981, 0.5703], ["N", 0.0012, 0.8327, 0.5718], ["N", 0.999, 0.3323, 0.5702], ["Ga", 0.1684, 0.668, 0.5299], ["Ga", 0.3328, 0.0004, 0.5303], ["Ga", 0.1652, 0.1657, 0.53], ["Ga", 0.3306, 0.5005, 0.529], ["Ga", 0.4992, 0.833, 0.5294], ["Ga", 0.5007, 0.3309, 0.5282], ["Ga", 0.67, 0.6695, 0.5281], ["Ga", 0.8357, 0.0025, 0.5298], ["Ga", 0.667, 0.1661, 0.5295], ["Ga", 0.833, 0.4996, 0.5297], ["Ga", 0.0009, 0.8341, 0.5305], ["Ga", 0.9988, 0.3321, 0.5297], ["N", 0.0, 0.5, 0.5159], ["N", 0.1667, 0.8333, 0.5159], ["N", 0.0, 0.0, 0.5159], ["N", 0.1667, 0.3333, 0.5159], ["N", 0.3333, 0.6667, 0.5159], ["N", 0.3333, 0.1667, 0.5159], ["N", 0.5, 0.5, 0.5159], ["N", 0.6667, 0.8333, 0.5159], ["N", 0.5, 0.0, 0.5159], ["N", 0.6667, 0.3333, 0.5159], ["N", 0.8333, 0.6667, 0.5159], ["N", 0.8333, 0.1667, 0.5159], ["Ga", 0.0, 0.5, 0.4752], ["Ga", 0.1667, 0.8333, 0.4752], ["Ga", 0.0, 0.0, 0.4752], ["Ga", 0.1667, 0.3333, 0.4752], ["Ga", 0.3333, 0.6667, 0.4752], ["Ga", 0.3333, 0.1667, 0.4752], ["Ga", 0.5, 0.5, 0.4752], ["Ga", 0.6667, 0.8333, 0.4752], ["Ga", 0.5, 0.0, 0.4752], ["Ga", 0.6667, 0.3333, 0.4752], ["Ga", 0.8333, 0.6667, 0.4752], ["Ga", 0.8333, 0.1667, 0.4752], ["N", 0.1667, 0.6667, 0.4619], ["N", 0.3333, 1.0, 0.4619], ["N", 0.1667, 0.1667, 0.4619], ["N", 0.3333, 0.5, 0.4619], ["N", 0.5, 0.8333, 0.4619], ["N", 0.5, 0.3333, 0.4619], ["N", 0.6667, 0.6667, 0.4619], ["N", 0.8333, 1.0, 0.4619], ["N", 0.6667, 0.1667, 0.4619], ["N", 0.8333, 0.5, 0.4619], ["N", 0.0, 0.8333, 0.4619], ["N", 1.0, 0.3333, 0.4619], ["Ga", 0.1667, 0.6667, 0.4213], ["Ga", 0.3333, 1.0, 0.4213], ["Ga", 0.1667, 0.1667, 0.4213], ["Ga", 0.3333, 0.5, 0.4213], ["Ga", 0.5, 0.8333, 0.4213], ["Ga", 0.5, 0.3333, 0.4213], ["Ga", 0.6667, 0.6667, 0.4213], ["Ga", 0.8333, 1.0, 0.4213], ["Ga", 0.6667, 0.1667, 0.4213], ["Ga", 0.8333, 0.5, 0.4213], ["Ga", 0.0, 0.8333, 0.4213], ["Ga", 1.0, 0.3333, 0.4213], ["N", 0.0, 0.5, 0.408], ["N", 0.1667, 0.8333, 0.408], ["N", 0.0, 0.0, 0.408], ["N", 0.1667, 0.3333, 0.408], ["N", 0.3333, 0.6667, 0.408], ["N", 0.3333, 0.1667, 0.408], ["N", 0.5, 0.5, 0.408], ["N", 0.6667, 0.8333, 0.408], ["N", 0.5, 0.0, 0.408], ["N", 0.6667, 0.3333, 0.408], ["N", 0.8333, 0.6667, 0.408], ["N", 0.8333, 0.1667, 0.408], ["Ga", 0.0, 0.5, 0.3673], ["Ga", 0.1667, 0.8333, 0.3673], ["Ga", 0.0, 0.0, 0.3673], ["Ga", 0.1667, 0.3333, 0.3673], ["Ga", 0.3333, 0.6667, 0.3673], ["Ga", 0.3333, 0.1667, 0.3673], ["Ga", 0.5, 0.5, 0.3673], ["Ga", 0.6667, 0.8333, 0.3673], ["Ga", 0.5, 0.0, 0.3673], ["Ga", 0.6667, 0.3333, 0.3673], ["Ga", 0.8333, 0.6667, 0.3673], ["Ga", 0.8333, 0.1667, 0.3673], ["N", 0.1667, 0.6667, 0.354], ["N", 0.3333, 1.0, 0.354], ["N", 0.1667, 0.1667, 0.354], ["N", 0.3333, 0.5, 0.354], ["N", 0.5, 0.8333, 0.354], ["N", 0.5, 0.3333, 0.354], ["N", 0.6667, 0.6667, 0.354], ["N", 0.8333, 1.0, 0.354], ["N", 0.6667, 0.1667, 0.354], ["N", 0.8333, 0.5, 0.354], ["N", 0.0, 0.8333, 0.354], ["N", 1.0, 0.3333, 0.354], ["H", 0.3333, 1.0, 0.3328], ["H", 0.1667, 0.1667, 0.3328], ["H", 0.3333, 0.5, 0.3328], ["H", 0.5, 0.8333, 0.3328], ["H", 0.6667, 0.6667, 0.3328], ["H", 0.6667, 0.1667, 0.3328], ["H", 0.8333, 0.5, 0.3328], ["H", 0.0, 0.8333, 0.3328], ["H", 1.0, 0.3333, 0.3328], ["Ga", 0.0017, 0.499, 0.0011], ["Ga", 0.1742, 0.8389, 0.9975], ["Ga", 0.9892, 0.9935, 0.9995], ["Ga", 0.1529, 0.3198, 0.9969], ["Ga", 0.3333, 0.6644, 0.998], ["Ga", 0.3355, 0.1695, 0.0027], ["Ga", 0.4972, 0.4981, 0.9984], ["Ga", 0.6618, 0.8297, 0.9974], ["Ga", 0.5208, 0.009, 0.9993], ["Ga", 0.6678, 0.3366, 0.0032], ["Ga", 0.8336, 0.6656, 0.9975], ["Ga", 0.8075, 0.1532, 0.0003], ["N", 0.1696, 0.6703, 0.0125], ["N", 0.3426, 0.0024, 0.0117], ["N", 0.16, 0.1596, 0.0124], ["N", 0.325, 0.4913, 0.0117], ["N", 0.4982, 0.8302, 0.0127], ["N", 0.5005, 0.3373, 0.0145], ["N", 0.6658, 0.6643, 0.0123], ["N", 0.8262, 0.9953, 0.013], ["N", 0.6639, 0.1742, 0.0173], ["N", 0.837, 0.5036, 0.0132], ["N", 0.0033, 0.8339, 0.0118], ["N", 0.9884, 0.3232, 0.0122], ["Ga", 0.1682, 0.6682, 0.0533], ["Ga", 0.3351, 0.9994, 0.0532], ["Ga", 0.1648, 0.1661, 0.0536], ["Ga", 0.3322, 0.4986, 0.0527], ["Ga", 0.4998, 0.8324, 0.0533], ["Ga", 0.5004, 0.335, 0.0546], ["Ga", 0.6666, 0.6664, 0.0529], ["Ga", 0.8319, 0.9988, 0.0537], ["Ga", 0.6663, 0.1672, 0.0561], ["Ga", 0.8344, 0.5016, 0.0539], ["Ga", 0.0006, 0.8331, 0.053], ["Ga", 0.9983, 0.3314, 0.0532], ["N", 0.0, 0.5, 0.0673], ["N", 0.1667, 0.8333, 0.0673], ["N", 0.0, 0.0, 0.0673], ["N", 0.1667, 0.3333, 0.0673], ["N", 0.3333, 0.6667, 0.0673], ["N", 0.3333, 0.1667, 0.0673], ["N", 0.5, 0.5, 0.0673], ["N", 0.6667, 0.8333, 0.0673], ["N", 0.5, 0.0, 0.0673], ["N", 0.6667, 0.3333, 0.0673], ["N", 0.8333, 0.6667, 0.0673], ["N", 0.8333, 0.1667, 0.0673], ["Ga", 0.0, 0.5, 0.108], ["Ga", 0.1667, 0.8333, 0.108], ["Ga", 0.0, 0.0, 0.108], ["Ga", 0.1667, 0.3333, 0.108], ["Ga", 0.3333, 0.6667, 0.108], ["Ga", 0.3333, 0.1667, 0.108], ["Ga", 0.5, 0.5, 0.108], ["Ga", 0.6667, 0.8333, 0.108], ["Ga", 0.5, 0.0, 0.108], ["Ga", 0.6667, 0.3333, 0.108], ["Ga", 0.8333, 0.6667, 0.108], ["Ga", 0.8333, 0.1667, 0.108], ["N", 0.1667, 0.6667, 0.1213], ["N", 0.3333, 1.0, 0.1213], ["N", 0.1667, 0.1667, 0.1213], ["N", 0.3333, 0.5, 0.1213], ["N", 0.5, 0.8333, 0.1213], ["N", 0.5, 0.3333, 0.1213], ["N", 0.6667, 0.6667, 0.1213], ["N", 0.8333, 1.0, 0.1213], ["N", 0.6667, 0.1667, 0.1213], ["N", 0.8333, 0.5, 0.1213], ["N", 0.0, 0.8333, 0.1213], ["N", 1.0, 0.3333, 0.1213], ["Ga", 0.1667, 0.6667, 0.162], ["Ga", 0.3333, 1.0, 0.162], ["Ga", 0.1667, 0.1667, 0.162], ["Ga", 0.3333, 0.5, 0.162], ["Ga", 0.5, 0.8333, 0.162], ["Ga", 0.5, 0.3333, 0.162], ["Ga", 0.6667, 0.6667, 0.162], ["Ga", 0.8333, 1.0, 0.162], ["Ga", 0.6667, 0.1667, 0.162], ["Ga", 0.8333, 0.5, 0.162], ["Ga", 0.0, 0.8333, 0.162], ["Ga", 1.0, 0.3333, 0.162], ["N", 0.0, 0.5, 0.1753], ["N", 0.1667, 0.8333, 0.1753], ["N", 0.0, 0.0, 0.1753], ["N", 0.1667, 0.3333, 0.1753], ["N", 0.3333, 0.6667, 0.1753], ["N", 0.3333, 0.1667, 0.1753], ["N", 0.5, 0.5, 0.1753], ["N", 0.6667, 0.8333, 0.1753], ["N", 0.5, 0.0, 0.1753], ["N", 0.6667, 0.3333, 0.1753], ["N", 0.8333, 0.6667, 0.1753], ["N", 0.8333, 0.1667, 0.1753], ["Ga", 0.0, 0.5, 0.2159], ["Ga", 0.1667, 0.8333, 0.2159], ["Ga", 0.0, 0.0, 0.2159], ["Ga", 0.1667, 0.3333, 0.2159], ["Ga", 0.3333, 0.6667, 0.2159], ["Ga", 0.3333, 0.1667, 0.2159], ["Ga", 0.5, 0.5, 0.2159], ["Ga", 0.6667, 0.8333, 0.2159], ["Ga", 0.5, 0.0, 0.2159], ["Ga", 0.6667, 0.3333, 0.2159], ["Ga", 0.8333, 0.6667, 0.2159], ["Ga", 0.8333, 0.1667, 0.2159], ["N", 0.1667, 0.6667, 0.2292], ["N", 0.3333, 1.0, 0.2292], ["N", 0.1667, 0.1667, 0.2292], ["N", 0.3333, 0.5, 0.2292], ["N", 0.5, 0.8333, 0.2292], ["N", 0.5, 0.3333, 0.2292], ["N", 0.6667, 0.6667, 0.2292], ["N", 0.8333, 1.0, 0.2292], ["N", 0.6667, 0.1667, 0.2292], ["N", 0.8333, 0.5, 0.2292], ["N", 0.0, 0.8333, 0.2292], ["N", 1.0, 0.3333, 0.2292], ["H", 0.3333, 1.0, 0.2504], ["H", 0.1667, 0.1667, 0.2504], ["H", 0.3333, 0.5, 0.2504], ["H", 0.5, 0.8333, 0.2504], ["H", 0.6667, 0.6667, 0.2504], ["H", 0.6667, 0.1667, 0.2504], ["H", 0.8333, 0.5, 0.2504], ["H", 0.0, 0.8333, 0.2504], ["H", 1.0, 0.3333, 0.2504], ["Nd", 0.1395, 0.3004, 0.716], ["O", 0.3475, 0.2347, 0.6206], ["O", 0.3965, 0.1854, 0.8634], ["O", 0.1851, 0.8272, 0.6239], ["O", 0.9789, 0.8433, 0.9112], ["Nd", 0.2782, 0.9444, 0.8603], ["Nd", 0.3287, 0.3454, 0.8769], ["O", 0.6639, 0.6723, 0.9116], ["O", 0.3286, 0.743, 0.8558], ["O", 0.2621, 0.978, 0.7284], ["N", 0.1075, 0.2914, 0.9571], ["O", 0.4544, 0.2898, 0.7749], ["Ta", 0.9565, 0.0017, 0.8711], ["O", 0.508, 0.0194, 0.8828], ["O", 0.0309, 0.4858, 0.7283], ["Ta", 0.8209, 0.802, 0.9366], ["Ta", 0.1182, 0.973, 0.7064], ["O", 0.9639, 0.5944, 0.8577], ["O", 0.4535, 0.916, 0.7586], ["O", 0.7661, 0.588, 0.816], ["O", 0.5797, 0.3871, 0.9053], ["O", 0.2627, 0.3176, 0.812], ["Ta", 0.5092, 0.6434, 0.9373], ["Ta", 0.8744, 0.3823, 0.706], ["N", 0.7636, 0.2409, 0.9044], ["Nd", 0.2873, 0.0444, 0.6472], ["O", 0.4983, 0.14, 0.6745], ["O", 0.6986, 0.2317, 0.718], ["O", 0.121, 0.1387, 0.895], ["N", 0.5003, 0.9902, 0.6225], ["O", 0.633, 0.9903, 0.6688], ["Nd", 0.436, 0.9323, 0.9329], ["Ta", 0.3464, 0.3747, 0.7741], ["Nd", 0.8286, 0.8021, 0.653], ["O", 0.9401, 0.266, 0.6904], ["Nd", 0.9792, 0.5954, 0.811], ["O", 0.0394, 0.5145, 0.9631], ["Ta", 0.6021, 0.2258, 0.8875], ["N", 0.9231, 0.1285, 0.8512], ["N", 0.815, 0.6381, 0.6239], ["Nd", 0.2133, 0.7466, 0.7442], ["N", 0.3634, 0.6735, 0.6268], ["Nd", 0.6166, 0.8975, 0.8655], ["N", 0.095, 0.5097, 0.9087], ["N", 0.1856, 0.1361, 0.6838], ["Nd", 0.0165, 0.2037, 0.8056], ["N", 0.906, 0.8138, 0.7092], ["O", 0.0244, 0.4122, 0.8162], ["Nd", 0.9342, 0.3659, 0.8675], ["Nd", 0.3849, 0.4565, 0.6458], ["Nd", 0.5295, 0.994, 0.7118], ["N", 0.665, 0.3178, 0.6245], ["Nd", 0.5173, 0.2935, 0.8237], ["O", 0.4289, 0.1377, 0.9219], ["Nd", 0.4736, 0.6258, 0.7089], ["O", 0.4501, 0.562, 0.7846], ["O", 0.7475, 0.4777, 0.7221], ["N", 0.6534, 0.7947, 0.9582], ["O", 0.3503, 0.7544, 0.7047], ["N", 0.5325, 0.8212, 0.8167], ["Nd", 0.3001, 0.5719, 0.8206], ["O", 0.2208, 0.4767, 0.8638], ["Nd", 0.7438, 0.5898, 0.8654], ["Ta", 0.2775, 0.6379, 0.8896], ["Nd", 0.1717, 0.6668, 0.6573], ["O", 0.0214, 0.0569, 0.7309], ["Ta", 0.542, 0.8256, 0.6412], ["O", 0.6603, 0.3345, 0.9642], ["Ta", 0.4254, 0.8884, 0.7976], ["O", 0.8468, 0.9785, 0.7787], ["O", 0.9982, 0.9956, 0.6259], ["N", 0.727, 0.7161, 0.7535], ["Ta", 0.8293, 0.9164, 0.7415], ["O", 0.3772, 0.4062, 0.7327], ["N", 0.4995, 0.4836, 0.9576], ["O", 0.0054, 0.5152, 0.6205], ["O", 0.5814, 0.7195, 0.6681], ["O", 0.9531, 0.9792, 0.9597], ["N", 0.8528, 0.6815, 0.9584], ["O", 0.4187, 0.03, 0.8189], ["O", 0.7796, 0.8214, 0.8544], ["Ta", 0.8442, 0.6615, 0.7353], ["N", 0.8117, 0.1687, 0.6251], ["Ta", 0.1717, 0.4754, 0.943], ["O", 0.3472, 0.2007, 0.9647], ["Nd", 0.6896, 0.7401, 0.803], ["O", 0.3291, 0.5012, 0.9131], ["N", 0.8948, 0.4982, 0.6737], ["Nd", 0.0366, 0.6772, 0.9305], ["O", 0.5205, 0.4618, 0.6828], ["O", 0.8202, 0.9697, 0.9041], ["N", 0.3411, 0.6493, 0.9579], ["O", 0.2658, 0.4785, 0.6815], ["O", 0.6857, 0.9178, 0.7227], ["Nd", 0.8433, 0.1367, 0.9362], ["Nd", 0.1614, 0.061, 0.9358], ["O", 0.2025, 0.8677, 0.9581], ["Ta", 0.5182, 0.3253, 0.9437], ["N", 0.2406, 0.7288, 0.795], ["Nd", 0.5108, 0.3055, 0.7109], ["O", 0.1655, 0.349, 0.6219], ["O", 0.0771, 0.9579, 0.8507], ["N", 0.6547, 0.0578, 0.9673], ["O", 0.5121, 0.4848, 0.8482], ["N", 0.6963, 0.3239, 0.8544], ["N", 0.6854, 0.8388, 0.6199], ["O", 0.152, 0.3091, 0.7638], ["Nd", 0.0031, 0.1901, 0.6482], ["O", 0.9877, 0.6926, 0.76], ["Ta", 0.6397, 0.1368, 0.6432], ["Ta", 0.8331, 0.4836, 0.6363], ["O", 0.4722, 0.7623, 0.9047], ["O", 0.137, 0.8539, 0.6787], ["O", 0.2425, 0.794, 0.9024]]}, "definitions": "The barrier for holes is the channel's valence edge less the insulator's, and that for electrons is the insulator's conduction edge less the channel's. By our own rule, the glass's valence edge passes over one filled level for every 20 anions, which in oxides usually puts it 0.2 to 0.7 eV under the highest, and with nitrogen can put it further. Its conduction edge passes over up to as many empty levels that are spread over fewer than ten atoms.", "run_times": ["r²SCAN and HSE06 on the channel's crystal in our DFT code (4 atoms): 11 s on 16 vCPUs (Intel Xeon).", "melt, quench and vibrations of the glass with PET-MAD, 6 runs (93 atoms): 1,713 to 1,900 s each on 4 vCPUs (AMD EPYC).", "r²SCAN relaxation of the glass in our DFT code, 6 runs (93 atoms): 199 to 787 s each on 16 vCPUs (AMD EPYC, Intel Xeon).", "levels of the glass in our DFT code, once with HSE06 and twice with dielectric-dependent PBE0, 6 runs (93 atoms): 204 to 430 s each on 16 vCPUs (AMD EPYC, Intel Xeon).", "melt and quench of the insulator on the channel with PET-MAD, 10 runs (282 atoms): 1,299 to 1,952 s each on 16 vCPUs (AMD EPYC).", "r²SCAN relaxation of the stack in our DFT code, 10 runs (372 atoms): 650 to 1,608 s each on 16 vCPUs (AMD EPYC, Intel Xeon)."]}